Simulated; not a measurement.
{"formula": "Hf2Ti3Ge4", "space_group": "P2_1/c", "property": "relaxed structure and formation energy", "method": {"name": "r²SCAN", "program": "dft", "known_error": "On alloys and other crystals with few anions or none in our tests, it missed measured formation enthalpies by 0.05 eV per atom and volumes by 1.5% on average. Its competing phases and elements may have used any of our builds. Put on one zero, their energies agreed within 0.13 meV per atom in nine of ten, but about one magnetic run in fifty ended in another state."}, "notes": ["A learned potential took the relaxation's first steps, and DFT finished it. No distortion of lower symmetry was looked for, except any that an order of spins or orbitals brings, so the crystal may be unstable against one.", "The values with spin–orbit coupling rest on a further run, with no atom moved. All the others leave it out.", "The hull is built from a list of measured and predicted phases of these elements, in the same method. Most of those were relaxed by a learned potential and then loosely by DFT, which in a few left the potential's cell as it was.", "In our tests the cohesive energies of 22 transition metals missed by 0.4 eV per atom on average, and a compound carries its elements' errors in proportion.", "The states at the Fermi level are averaged over about 0.1 eV.", "A label such as Ti1 counts that element's sites, in the structure's order.", "The formation energy is relative to hcp Hf, ω-Ti (lower in r²SCAN than its usual form) and diamond Ge.", "Our list of phases has no other structure of this formula, so none was compared."], "structure": {"cell": {"a": 6.906, "b": 6.895, "c": 6.746, "beta": 109.99}, "sites": [["Hf", "4e", 0.312, 0.1723, 0.4426], ["Ti", "2a", 0, 0, 0], ["Ti", "4e", 0.2499, 0.6745, 0.2556], ["Ge", "4e", 0.009, 0.1324, 0.6365], ["Ge", "4e", 0.4192, 0.5367, 0.652]], "relaxed_in": "r²SCAN", "before_relaxation": {"source": "a calculated one from the Alexandria database", "space_group": "P2_1/c", "cell": {"a": 6.939, "b": 6.926, "c": 6.778, "beta": 110.01}, "sites": [["Hf", "4e", 0.3122, 0.1719, 0.4431], ["Ti", "2a", 0, 0, 0], ["Ti", "4e", 0.2498, 0.6738, 0.2555], ["Ge", "4e", 0.0096, 0.1333, 0.6372], ["Ge", "4e", 0.4184, 0.5366, 0.6518]]}}, "values": {"formation_energy_eV_per_atom": -0.816, "energy_above_hull_meV_per_atom": 0, "cohesive_energy_eV_per_atom": 5.52, "band_gap_eV": 0.0, "states_at_fermi_level_per_eV_per_atom": 0.6, "unenhanced_sommerfeld_coefficient_mJ_per_K2_per_mol_of_atoms": 1.41, "density_g_per_cm3": 8.7, "volume_Å3_per_atom": 16.77, "magnetic_order": "none", "formation_energy_with_spin_orbit_eV_per_atom": -0.815, "band_gap_with_spin_orbit_eV": 0.0, "states_at_fermi_level_with_spin_orbit_per_eV_per_atom": 0.6, "dimensions_of_bonding": 3, "is_polar": false, "nearest_neighbours_Å": {"Ti–Ge": 2.53, "Hf–Ge": 2.73}, "neighbours": {"Hf": "7 Ge at 2.73 to 2.97 Å, 8 Ti at 3.19 to 3.70 Å and 3 Hf (1 at 3.41 and 2 at 3.54 Å)", "Ti1": "6 Ge (2 at 2.64, 2 at 2.69 and 2 at 2.73 Å), 4 Ti (2 at 2.99 and 2 at 3.01 Å) and 4 Hf (2 at 3.24 and 2 at 3.25 Å)", "Ti2": "6 Ge at 2.53 to 2.70 Å, 2 Ti at 2.99 and 3.01 Å and 6 Hf at 3.19 to 3.70 Å [2 more Ti at 3.53 Å]", "Ge1": "5 Ti at 2.53 to 2.69 Å, 1 Ge at 2.57 Å and 3 Hf (1 at 2.74, 1 at 2.84 and 1 at 2.97 Å)", "Ge2": "4 Ti at 2.53 to 2.73 Å, 1 Ge at 2.70 Å and 4 Hf at 2.73 to 2.95 Å"}, "lowest_mixture_of_other_formulas": [{"formula": "Ti5Ge4", "space_group": "Pnma", "share_of_atoms": 0.5, "formation_energy_eV_per_atom": -0.737, "structure_is_from": "the Materials Project"}, {"formula": "Hf4TiGe4", "space_group": "Pnma", "share_of_atoms": 0.5, "formation_energy_eV_per_atom": -0.779, "structure_is_by_analogy": true}], "energy_above_that_mixture_meV_per_atom": -58}, "notes_on_the_results": {"notes": ["The relaxed crystal is itself among the listed phases, one from Alexandria.", "No lower state came from starting with parallel or opposed spins."]}, "run_times": {"relaxation_and_ground_state": ["The learned potential PET-MAD, first guess at the structure, which DFT may not use (18 atoms): 12 s on 4 vCPUs (Intel Xeon).", "r²SCAN single point, 13 runs: from 23 s (18 atoms, 36 k-points, spin-polarised) to 3.3 min (18 atoms, 120 k-points, spin-polarised, light settings) on 4 vCPUs, summing to 16 min.", "r²SCAN relaxation (18 atoms, 150 k-points, 5 steps): 79 s on 4 vCPUs (Intel Xeon 6975P-C).", "r²SCAN single point with band energies (18 atoms, 150 k-points, bands at 224 k-points): 3.2 min on 4 vCPUs (Intel Xeon Platinum 8259CL).", "r²SCAN single point with density of states (18 atoms, 72 k-points, 576-point k-mesh for the density of states): 45 s on 4 vCPUs (AMD EPYC 9R45).", "r²SCAN+SOC single point with density of states (18 atoms, 72 k-points, 576-point k-mesh for the density of states): 6 s on one H100 GPU.", "Together these used 86 vCPU-minutes and 6 s of an H100."]}}